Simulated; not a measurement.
{"formula": "HfSnO4", "space_group": "I4_1md", "property": "orbital make-up of the electronic states", "method": {"name": "r²SCAN, with Löwdin's projections of the states", "program": "our DFT code", "known_error": "In our tests on 61 crystals, our DFT code and VASP agreed within 0.05 eV on a centre and 1 point on a share nine times in ten, but another choice of orbitals often changes a share by 10 to 60% of itself, and typically moves a centre by 0.1 eV, or by 0.3 for an early metal's d and 0.7 for a metal's p."}, "notes": ["Our DFT code projects the states on free atoms' orbitals, made orthogonal by Löwdin's method, and our own script averages over energy, so counts and shares are approximate.", "A shell's centre is the mean energy of the middle 80% of its filled states, over all its element's atoms, and its marks are the means around their 10% and 90% points. Its count includes its share of the bonds, so a formally empty shell has one too.", "What a shell has below the lowest energy that is counted, as in the 2s bands of N, O and F, is left out, so its count can be short.", "Energies are from the valence-band top, and states are counted down to −12 eV, or −17 for Sn 5s. A shell may have gaps between its marks, so its centre is a mean and needn't be a level. Weight in a distant band can pull a mark far out, and the centre too.", "The shares of the highest filled and the lowest empty state are means over any states that are degenerate with them. Those within 0.3 eV can differ, since a flatter band nearby can outweigh that state.", "The rest of the states lies in shells that aren't named, such as most elements' outer s, or in no orbital, as between the atoms. Most metals' empty p shells aren't projected on, so their neighbours' counts and shares take in part of that weight.", "These states are calculated without spin–orbit coupling, which would split Hf 5d and Sn 5p.", "The remaining notes are on the crystal's structure and ground state.", "The gap in r²SCAN is typically 20 to 30% too narrow, by our tests."], "caution": "The crystal's structure or ground state is in some doubt; see the notes after the results.", "structure": {"cell": {"a": 6.788, "c": 6.439}, "sites": [["Hf", "4a", 0, 0, 0], ["Sn", "4a", 0, 0, 0.4966], ["O", "8b", 0, 0.1952, 0.7461], ["O", "8b", 0, 0.1949, 0.25]], "relaxed_in": "r²SCAN", "starting_structure": "a calculated one from the Alexandria database"}, "values": {"filled_shells": {"Hf 5d": {"electrons_per_atom": 1.6, "centre_eV": -3.34, "lower_mark_eV": -5.4, "upper_mark_eV": -1.6}, "Sn 5s": {"electrons_per_atom": 0.6, "centre_eV": -6.53, "lower_mark_eV": -7.5, "upper_mark_eV": -4.5}, "Sn 5p": {"electrons_per_atom": 0.9, "centre_eV": -4.02, "lower_mark_eV": -5.3, "upper_mark_eV": -2.3}, "O 2p": {"electrons_per_atom": 5.0, "centre_eV": -2.35, "lower_mark_eV": -5.0, "upper_mark_eV": -0.8}}, "shares_within_0.3_eV_of_the_valence_band_top_percent": {"O 2p": 99, "the rest": 1}, "shares_within_0.3_eV_of_the_conduction_band_bottom_percent": {"Sn 5s": 42, "O 2p": 11, "Hf 5d": 8, "Sn 5p": 4, "the rest": 35}, "shares_of_the_highest_filled_state_percent": {"O 2p": 100}, "shares_of_the_lowest_empty_state_percent": {"Sn 5s": 43, "O 2p": 8, "Hf 5d": 8, "Sn 5p": 3, "the rest": 38}}, "ground_state": {"method": "r²SCAN", "program": "our DFT code", "energy_above_hull_meV_per_atom": 50, "magnetic_order": "none"}, "notes_on_the_results": {"notes": ["The remaining notes are on the crystal's structure and ground state.", "Learned potentials relaxed some other structures of this formula and put them higher, and DFT didn't calculate them, so one may still be lower."]}, "run_times": {"this_property": ["Our DFT code, r²SCAN single point with density of states (12 atoms, 6×6×6 k-mesh, 12×12×12 k-mesh for the density of states): 21 s on 16 vCPUs (AMD EPYC)."]}}